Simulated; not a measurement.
{"formula": "YZr3Al8", "space_group": "R3m", "property": "magnetic ground state among collinear orders", "method": {"name": "r²SCAN", "program": "dft", "known_error": "On metals with no moment on V to Ni or in an f shell in our tests, it told rightly whether a magnet has a net moment or is an antiferromagnet in 4 of 7, gave moments to 7 of 18 that have no magnetic order, and made weak magnets' moments several times too large. Its competing phases and elements may have used any of our builds. Put on one zero, their energies agreed within 0.13 meV per atom in nine of ten, but about one magnetic run in fifty ended in another state."}, "notes": ["The moments are spins alone, and a site's is that within a sphere whose radius is about 0.4 of its atom's shortest bond.", "A label such as Zr1 counts that element's sites, in the structure's order.", "The polarisation is averaged over about 0.1 eV."], "caution": "Some of these results are doubtful; see the notes after them.", "structure": {"cell": {"a": 5.362, "c": 26.325}, "sites": [["Y", "3a", 0, 0, 0], ["Zr", "3a", 0, 0, 0.1264], ["Zr", "3a", 0, 0, 0.5005], ["Zr", "3a", 0, 0, 0.6232], ["Al", "3a", 0, 0, 0.3122], ["Al", "3a", 0, 0, 0.8128], ["Al", "9b", 0.1663, 0.8337, 0.3976], ["Al", "9b", 0.1676, 0.8324, 0.8945]], "relaxed_in": "r²SCAN", "starting_structure": "a calculated one, made by putting other elements into a structure from the Materials Project or the Crystallography Open Database and relaxing it with the learned potential PET-OMat"}, "values": {"magnetic_order": "ferromagnetic", "kind_of_order_is_decided_in_this_method": false, "net_moment_μB_per_formula_unit": 0.43, "magnetisation_T": 0.023, "site_moments_μB": {"Y": 0.06, "Zr1": 0.06, "Zr2": 0.03, "Zr3": 0.19}, "spin_polarisation_at_fermi_level_percent": 25, "list_of_orders": [{"order": "parallel spins", "energy_meV_per_magnetic_atom": 0}, {"order": "no moments", "energy_meV_per_magnetic_atom": 2.8}]}, "ground_state": {"method": "r²SCAN", "program": "dft", "energy_above_hull_meV_per_atom": 22}, "notes_on_the_results": {"notes": ["By their coarse meshes of k-points, the list's energies can be several meV off.", "The magnetic order is undecided, since the lowest states are too close to rank with confidence. One of them has no moments, and the values are for another. DFT often gives a metal weak moments that the real one lacks, so this one's may not be real.", "This is the lowest state found from six collinear starts. The list's distances and energies, per magnetic atom, are from rougher runs with fewer k-points, on the structure relaxed from parallel spins. With the full k-points, and relaxed only where that promised a gain, the best other state lies 2.3 meV per magnetic atom higher. The atoms that count as magnetic here are 1/3 of the Zr."]}}